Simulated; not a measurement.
{"formula": "Cs2Ba3(P2O7)2", "space_group": "P2_12_12_1", "property": "relaxed structure and ground state", "method": {"name": "r²SCANh", "program": "dft", "in_general": "The crystal is relaxed with density functional theory in a plane-wave PAW code, using r²SCANh, a hybrid of r²SCAN with a tenth of exact exchange, with spin. DFT starts from a learned potential's guess (PET-MAD or PET-OMat) where that lies near the starting structure, and from the starting structure too where the guess goes far. A few collinear magnetic orders are tried wherever a moment survives, and the relaxation keeps the starting symmetry unless such an order lowers it. All this is at 0 K, for perfectly ordered crystals, without zero-point energy, spin–orbit coupling, a Hubbard U or long-range dispersion forces. Here r²SCAN relaxes each crystal first and searches its magnetic orders. r²SCANh then relaxes it again on a coarser k-mesh, and its energy is corrected to the usual mesh by the change that r²SCAN shows between the two. That leaves an error of about 2 meV per atom in an insulator, and up to 20 in a metal. Where both functionals give a crystal no moments and a gap of over 0.15 eV, and r²SCAN shows that the coarser mesh displaces its structure, that is corrected in the same way."}, "structure": {"cell": {"a": 9.003, "b": 9.63, "c": 18.772}, "sites": [["Cs", "4a", 0.0825, 0.1938, 0.127], ["Cs", "4a", 0.2287, 0.6662, 0.8284], ["Ba", "4a", 0.0648, 0.031, 0.5079], ["Ba", "4a", 0.0842, 0.1469, 0.8855], ["Ba", "4a", 0.2499, 0.6672, 0.1631], ["P", "4a", 0.0193, 0.873, 0.0109], ["P", "4a", 0.1061, 0.9566, 0.7141], ["P", "4a", 0.1197, 0.956, 0.2951], ["P", "4a", 0.2155, 0.5897, 0.4936], ["O", "4a", 0.0029, 0.4834, 0.7254], ["O", "4a", 0.0321, 0.3075, 0.5584], ["O", "4a", 0.0357, 0.4879, 0.2298], ["O", "4a", 0.0459, 0.7653, 0.0681], ["O", "4a", 0.0887, 0.8149, 0.681], ["O", "4a", 0.1139, 0.0733, 0.6599], ["O", "4a", 0.1167, 0.715, 0.5044], ["O", "4a", 0.1174, 0.4654, 0.4583], ["O", "4a", 0.1479, 0.9939, 0.3727], ["O", "4a", 0.1445, 0.9763, 0.0011], ["O", "4a", 0.1661, 0.3904, 0.937], ["O", "4a", 0.1759, 0.8098, 0.2804], ["O", "4a", 0.2199, 0.4659, 0.0624], ["O", "4a", 0.2286, 0.0579, 0.2498]], "relaxed_in": "r²SCANh", "starting_structure": "a measured one from the Crystallography Open Database", "before_relaxation": {"space_group": "P2_12_12_1", "cell": {"a": 9.017, "b": 9.606, "c": 18.689}, "sites": [["Cs", "4a", 0.0827, 0.1917, 0.1283], ["Cs", "4a", 0.2325, 0.6683, 0.8304], ["Ba", "4a", 0.0671, 0.0263, 0.5092], ["Ba", "4a", 0.0837, 0.147, 0.8845], ["Ba", "4a", 0.2485, 0.6662, 0.163], ["P", "4a", 0.0193, 0.8733, 0.0101], ["P", "4a", 0.1033, 0.9589, 0.7141], ["P", "4a", 0.1192, 0.9559, 0.2944], ["P", "4a", 0.2122, 0.5924, 0.4945], ["O", "4a", 0.0076, 0.4829, 0.7265], ["O", "4a", 0.0327, 0.3072, 0.5587], ["O", "4a", 0.0329, 0.4915, 0.2318], ["O", "4a", 0.0467, 0.7639, 0.0676], ["O", "4a", 0.0872, 0.817, 0.68], ["O", "4a", 0.1141, 0.0754, 0.6603], ["O", "4a", 0.1149, 0.7193, 0.5041], ["O", "4a", 0.1158, 0.4661, 0.4591], ["O", "4a", 0.1437, 0.9924, 0.3729], ["O", "4a", 0.1456, 0.9754, 0.0007], ["O", "4a", 0.1679, 0.3882, 0.9384], ["O", "4a", 0.1747, 0.8087, 0.2803], ["O", "4a", 0.225, 0.4612, 0.0643], ["O", "4a", 0.2344, 0.0559, 0.2519]]}}, "values": {"volume_Å3_per_atom": 17.69, "density_g_per_cm3": 4.19, "formation_energy_eV_per_atom": -2.87, "band_gap_eV": 6.4, "least_direct_gap_eV": 6.4, "magnetic_order": "none"}, "measured": ["The calculation began from the structure of COD 7037898 (Li et al., Dalton Transactions, 2016, doi:10.1039/c5dt05026j)."], "notes_on_the_results": {"notes": ["Relaxed Cs₂Ba₃(P₂O₇)₂: space group P2_12_12_1, 92 atoms in the primitive cell, 17.69 Å³ per atom, 4.19 g/cm³", "Neighbours: Cs1 has 11 O at 2.96 to 3.66 Å and 5 P at 3.44 to 3.82 Å [1 more O at 3.80 Å]. Cs2 has 10 O at 3.06 to 3.56 Å [1 more O at 3.83 Å]. Ba1 has 8 O at 2.62 to 3.08 Å. Ba2 has 7 O at 2.57 to 2.95 Å [3 more O at 3.59 to 3.64 Å]. Ba3 has 7 O at 2.68 to 2.90 Å [distorted BaO₇ pentagonal bipyramid]. P1, P2 and P4 have 4 O at 1.51 to 1.64 Å. P3 has 4 O (1 at 1.51, 2 at 1.52 and 1 at 1.63 Å) and 1 Cs at 3.44 Å. O1, O2, O4, O6, O10, O11 and O13 have 1 P at 1.51 to 1.52 Å, 2 Ba at 2.62 to 2.95 Å and 1 Cs at 3.14 to 3.52 Å. O3 has 1 P at 1.51 Å, 1 Ba at 2.88 Å and 3 Cs (1 at 3.18, 1 at 3.45 and 1 at 3.51 Å). O5 has 1 P at 1.51 Å, 1 Ba at 2.57 Å and 2 Cs at 3.13 and 3.36 Å. O7 has 1 P at 1.51 Å, 2 Ba at 2.82 and 3.08 Å and 2 Cs at 3.06 and 3.66 Å. O8 and O14 have 2 P at 1.63 to 1.64 Å (132 to 135° apart) and 2 Cs at 2.96 to 3.26 Å. O9 has 1 P at 1.52 Å, 2 Ba at 2.67 and 2.78 Å and 2 Cs at 3.56 Å. O12 has 1 P at 1.52 Å, 2 Ba at 2.68 and 2.95 Å and 1 Cs at 3.11 Å. The shortest Ba–P distance is 3.31 Å.", "Formation energy: −2.870 eV per atom, from bcc Cs (space group Im-3m), bcc Ba (space group Im-3m), black P (space group Cmce; measured enthalpies usually start from red P or else from white P, which lies higher) and O₂ molecules.", "Magnetism: no moments.", "r²SCAN had relaxed the crystal to 17.77 Å³ per atom.", "Band gap (r²SCANh): 6.40 eV, direct, at Γ. The valence bands are as high at the zone-boundary point k = (0, 0, 0.5), to within 0.01 eV. On this structure r²SCAN's gap is 5.55 eV, and direct. Here k is in the reciprocal axes of the conventional cell."]}, "run_times": {"this_calculation": ["The learned potential PET-MAD, first guess at the structure, which DFT may not use (92 atoms): 31 s on 4 vCPUs (AMD EPYC).", "r²SCAN single point, 4 runs (92 atoms): from 45 s (8 k-points, spin-polarised) to 2.7 min (24 k-points) on 16 vCPUs, summing to 6.2 min.", "r²SCAN relaxation (92 atoms, 8 k-points, 6 steps): 53 s on 16 vCPUs (AMD EPYC).", "r²SCANh relaxation (92 atoms, 4 k-points, 6 steps): 7.4 min on 32 vCPUs (Intel Xeon).", "r²SCAN single point with band energies, 2 runs (92 atoms, 8 k-points): 59 s (bands at 9 k-points) and 2.0 min (bands at 28 k-points) on 16 vCPUs (Intel Xeon).", "r²SCANh single point with band energies (92 atoms, 4 k-points, bands at 1 k-point): 2.4 min on 32 vCPUs (Intel Xeon).", "Together these used 7.9 vCPU-hours."]}}